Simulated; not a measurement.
{"formula": "Y3Ir2Si4", "space_group": "C2/m", "property": "Bader charges", "method": {"name": "r²SCAN, with Bader's analysis of the density", "program": "our DFT code", "known_error": "In our tests on over 100 crystals, our DFT code's and VASP's mean charges of an element differed by 0.01 e in the median, and by about 0.3 e at most, in perchlorates, where our DFT code's match a calculation with all the electrons."}, "notes": ["Sites are numbered by element in the order of the structure's list, and are given only where an element's atoms differ by 0.05 e or more.", "A Bader charge is not an oxidation state: in a salt it's usually smaller, and in an alloy it also counts how the atoms share the space.", "Our own script averages the atoms' charges, and gives any maximum of the density on a bond between two like atoms of a non-metal or metalloid to those atoms.", "Electrons between the atoms, as in an electride, count as an atom's unless the density has a maximum there.", "The values leave out spin–orbit coupling."], "values": {"mean_charges_e": {"Y": 1.65, "Ir": -1.94, "Si": -0.27}, "charges_of_unlike_sites_e": {"Si1": 0.21, "Si2": -0.75}, "mean_basin_volumes_Å3": {"Y": 15.2, "Ir": 24.5, "Si": 18.5}}, "structure": {"cell": {"a": 10.735, "b": 4.141, "c": 7.978, "beta": 108.34}, "sites": [["Y", "2a", 0, 0, 0], ["Y", "4i", 0.3843, 0, 0.3016], ["Ir", "4i", 0.3103, 0, 0.6387], ["Si", "4i", 0.0977, 0, 0.4055], ["Si", "4i", 0.2798, 0, 0.9244]], "relaxed_in": "r²SCAN", "starting_structure": "a calculated one from the Alexandria database"}, "ground_state": {"method": "r²SCAN", "program": "our DFT code", "energy_above_hull_meV_per_atom": 39, "magnetic_order": "none"}, "run_times": {"this_property": ["Our DFT code, r²SCAN single point with Bader charges (9 atoms, 576 k-points): 12 s on 16 vCPUs (AMD EPYC)."]}}